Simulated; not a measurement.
{"formula": "HfMn4B2", "space_group": "Cmmm", "property": "orbital make-up of the electronic states", "method": {"name": "r²SCAN, with Löwdin's projections of the states", "program": "our DFT code", "known_error": "In our tests on 61 crystals, our DFT code and VASP agreed within 0.05 eV on a centre and 1 point on a share nine times in ten, but another choice of orbitals often changes a share by 10 to 60% of itself, and typically moves a centre by 0.1 eV, or by 0.3 for an early metal's d and 0.7 for a metal's p."}, "notes": ["Our DFT code projects the states on free atoms' orbitals, made orthogonal by Löwdin's method, and our own script averages over energy, so counts and shares are approximate.", "A shell's centre is the mean energy of the middle 80% of its filled states, over all its element's atoms, and its marks are the means around their 10% and 90% points. Its count includes its share of the bonds, so a formally empty shell has one too.", "Energies are from the Fermi level, and states are counted down to −12 eV, or −17 for Hf 5d and B 2p. A shell may have gaps between its marks, so its centre is a mean and needn't be a level. Weight in a distant band can pull a mark far out, and the centre too.", "Densities of states are of both spins, and are converged to about 5%, except beside narrow peaks and in dips. Those at the Fermi level are averaged over about 0.1 eV, so beside a steep edge they take in its tail.", "The rest of the states lies in shells that aren't named, such as most elements' outer s, or in no orbital, as between the atoms. Most metals' empty p shells aren't projected on, so their neighbours' counts and shares take in part of that weight.", "These states are calculated without spin–orbit coupling, which would split Hf 5d.", "The remaining notes are on the crystal's structure and ground state.", "r²SCAN can give a metal moments that are too large, or that the real one lacks, and can choose the wrong order."], "values": {"filled_shells": {"Hf 5d": {"electrons_per_atom": 3.0, "centre_eV": -3.29, "lower_mark_eV": -7.8, "upper_mark_eV": -0.8}, "Mn 3d": {"electrons_per_atom": 5.7, "centre_eV": -2.86, "lower_mark_eV": -4.7, "upper_mark_eV": -0.8}, "B 2p": {"electrons_per_atom": 2.8, "centre_eV": -3.81, "lower_mark_eV": -7.1, "upper_mark_eV": -1.2}}, "states_at_the_fermi_level_per_eV_per_atom": 0.39, "mean_states_per_eV_per_atom_in_ranges_from_the_fermi_level": {"−1.5 to 0 eV": 0.58, "−0.3 to 0 eV": 0.51, "0 to 0.3 eV": 0.37, "0 to 1.5 eV": 0.79}, "shares_at_the_fermi_level_percent": {"Mn 3d": 72, "Hf 5d": 10, "B 2p": 9, "the rest": 9}, "states_at_the_fermi_level_per_eV_per_atom_of_its_element": {"Hf 5d": 0.27, "Mn 3d": 0.5, "B 2p": 0.13}}, "structure": {"cell": {"a": 3.371, "b": 13.238, "c": 3.582}, "sites": [["Hf", "2a", 0, 0, 0], ["Mn", "4i", 0, 0.3265, 0], ["Mn", "4j", 0, 0.1758, 0.5], ["B", "4j", 0, 0.4328, 0.5]], "relaxed_in": "r²SCAN", "starting_structure": "a calculated one from the Alexandria database"}, "ground_state": {"method": "r²SCAN", "program": "our DFT code", "energy_above_hull_meV_per_atom": 108, "magnetic_order": "antiferromagnetic"}, "notes_on_the_results": {"notes": ["Within 1.5 eV of the Fermi level the density of states, per eV and atom and averaged over about 0.1 eV, is highest (1.23) at +1.25 eV. Within 1.5 eV of the Fermi level it is lowest (0.35) at +0.10 eV."]}, "run_times": {"this_property": ["Our DFT code, r²SCAN single point with density of states (14 atoms, 330 k-points, 1,710-point k-mesh for the density of states, spin-polarised): 75 s on 16 vCPUs (AMD EPYC)."]}}